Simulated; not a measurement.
{"formula": "Ti2WGa", "space_group": "P4/mmm", "property": "electric field gradients and quadrupole couplings", "method": {"name": "r²SCAN", "program": "dft", "known_error": "In our tests on 74 crystals, 83 quadrupole couplings of various elements lay typically 10% from the measured ones, and within 25% four times in five, though small ones can be far off."}, "notes": ["The gradients are for atoms at rest. Vzz is the tensor's principal value of largest size. A coupling is the size of eQVzz/h, for the isotope's tabulated quadrupole moment Q (Stone, IAEA, INDC(NDS)-0833, 2021).", "Spin–orbit coupling is left out, which can move the gradients at and beside W. In our tests it moved some heavy elements' by next to nothing, and Bi's in Bi₂Se₃ by over half.", "We haven't compared a gradient at W with measurement, so the known error doesn't cover it."], "caution": "Some of these results are doubtful; see the notes after them.", "values": {"sites": {"Ti": {"Vzz_1e21_V_per_m2": -0.15, "asymmetry": 0.0, "isotope": "49Ti", "quadrupole_coupling_size_MHz": 0.924, "highest_NQR_line_MHz": 0.198}, "W": {"Vzz_1e21_V_per_m2": 23.2, "asymmetry": 0.0}, "Ga": {"Vzz_1e21_V_per_m2": -3.87, "asymmetry": 0.0, "Vzz_axis": "along c (towards a neighbouring W)", "isotope": "69Ga", "quadrupole_coupling_size_MHz": 16.0, "highest_NQR_line_MHz": 8.0}}}, "structure": {"cell": {"a": 3.245, "c": 6.001}, "sites": [["Ti", "2g", 0, 0, 0.2424], ["W", "1c", 0.5, 0.5, 0], ["Ga", "1d", 0.5, 0.5, 0.5]], "relaxed_in": "r²SCAN", "starting_structure": "a calculated one from the Open Quantum Materials Database"}, "ground_state": {"method": "r²SCAN", "program": "dft", "energy_above_hull_meV_per_atom": 21, "magnetic_order": "none"}, "notes_on_the_results": {"notes": ["By Löwdin's projections, Ga's p orbital along the axis of Vzz holds 0.98 electrons, and the two across it 0.87 each on average. These counts move charge from anions to cations, so they compare only between sites with like neighbours, and to about 0.03 electron. In our tests an imbalance of under 0.2 electron followed the gradient poorly.", "At Ti and W, a coarser mesh of k-points may change the gradient by up to a quarter, or by 0.04 × 10²¹ V/m² where it is small.", "The remaining notes are on the crystal's structure and ground state.", "Learned potentials relaxed some other structures of this formula and put them higher, and DFT didn't calculate them, so one may still be lower."]}, "run_times": {"this_property": ["r²SCAN single point with electric field gradients (4 atoms, 14,976 k-points): 14 s on 16 vCPUs (AMD EPYC).", "r²SCAN single point with electric field gradients (4 atoms, 6,084 k-points): 33 s on 4 vCPUs (AMD EPYC).", "r²SCAN single point (4 atoms, 3,200 k-points): 19 s on 4 vCPUs (AMD EPYC).", "Together these used 7.2 vCPU-minutes."]}}